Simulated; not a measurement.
{"material": "I4/mcm CuAl₂(110) on I4/mmm La₂BiO₂(101)", "family": "joints between two conductors", "design": {"substrate": "La2BiO2", "film": "CuAl2", "fit": 1}, "method": "One abrupt interface between two stoichiometric slabs in vacuum, at 0 K, with the film strained to the substrate. Indices are on the axes of each space group's standard setting. Each crystal was relaxed beforehand in r²SCAN+rVV10 in VASP. The learned potential PET-MAD ranked its faces and endings, and with D3 chose the arrangement, and but for magnetic metals and some other magnets set the film's thinning and inner displacements and each slab's far face, which DFT holds as they are. r²SCAN+rVV10 in our DFT code (PAW, 480 eV, dipole correction) relaxed up to 6 Å on each side of the interface, and the same atoms of each slab alone, for up to three pairs of endings. The values are those of the pair with the highest work of separation less the cost of its two cuts, which is the potential's less what the bare slabs gain in DFT.", "check_against_measurements": {"summary": "The works were compared with published values for 30 pairs. The 6 pairs of solid elements, whose values rest on estimated surface energies, were 0.27 J/m² off (root mean square), but the 24 of a metal on a carbide, nitride or boride, mostly measured as liquid drops and then raised by 28% (the median by which the solid metals' calculated surface energies exceed their liquids' measured surface tensions), were 1.3 J/m² too high on average, and their differences hardly beat predicting none (1.15 against 1.26 J/m²). The work functions of 41 faces, nearly all of elements, were 0.31 eV off, and 0.11 eV too low on average. Works between other compounds, and the distance, are unchecked. About a fifth of the library was added after this comparison: most of its magnets, ordered alloys and semimetals, every crystal of over 24 atoms, and those with Pr, Nd or a noble gas.", "properties": {"work of separation": {"bar": "missed, with an error in a change of 1.18 J/m², against a bar of 0.45 and 1.44 for predicting no change", "least_change_taken_as_resolved": "1.45 J/m²"}, "contact potential": {"bar": "missed, with an error in a change of 0.41 eV, against a bar of 0.30 and 0.82 for predicting no change", "least_change_taken_as_resolved": "0.45 eV"}}}, "warnings": ["Nothing tests how far the two crystals would react in time, or whether this interface could be grown. Other faces, endings or oxygen contents can give very different values."], "substrate": {"formula": "La2BiO2", "space_group": "I4/mmm", "lattice_lengths_A": [4.058, 4.058, 14.129], "face": "(101)", "cells_in_the_ending": 1, "outer_planes_before_relaxing": "Bi, O at 1.0 Å, La at 1.3 Å, La at 2.6 Å", "on_the_relaxed_bare_face": "each element's outermost atom lies at a depth of 0.0 Å for Bi, 0.1 Å for O and 0.3 Å for La", "bare_work_function_eV": 3.41}, "film": {"formula": "CuAl2", "space_group": "I4/mcm", "lattice_lengths_A": [5.99, 5.99, 4.791], "face": "(110)", "cells_in_the_ending": 1, "outer_planes_before_relaxing": "Al, Cu₂ at 0.8 Å, Al at 1.5 Å, Al₂ at 2.9 Å", "on_the_relaxed_bare_face": "each element's outermost atom lies at a depth of 0.0 Å for Al and 0.5 Å for Cu", "note": "The lattice lengths are the unstrained crystal's, and the bare levels the strained film's.", "bare_work_function_eV": 4.46}, "fit": "6 cells of CuAl₂(110) on 4 of La₂BiO₂(101), with [1-13] along [010], in 119.3 Å² and 168 atoms; the film is strained by +0.9% and −2.9% in the plane and +0.9% along its normal", "values": {"work_of_separation_J_per_m2": 1.31, "shortest_distance_across_A": 1.81, "contact_potential_eV": 1.05}, "standard_errors": {}, "definitions": {"work_of_separation_J_per_m2": "The energy to part the interface into two relaxed slabs, with the film still strained.", "shortest_distance_across_A": "The shortest distance between an atom of the substrate and one of the film.", "contact_potential_eV": "The film's work function less the substrate's, on the bare faces that join."}, "search": ["the learned potential PET-MAD, with D3's dispersion, relaxed 32 placings of 4 pairs of endings, and has a work of separation of 1.36 J/m² for this one", "La₂BiO₂ ends, before relaxing and in one cell of its face, in Bi, O at 1.0 Å, La at 1.3 Å, La at 2.6 Å", "CuAl₂ ends, before relaxing and in one cell of its face, in Al, Cu₂ at 0.8 Å, Al at 1.5 Å, Al₂ at 2.9 Å"], "other_endings": ["in the same DFT with La₂BiO₂ ending in O, La at 0.3 Å, La at 1.6 Å, O at 2.0 Å, which ranks 0.07 J/m² behind: contact potential +2.57 eV and work of separation 1.24 J/m², with a bare work function of 1.89 eV for La₂BiO₂ and Al–O nearest across (its joined cell's furthest atom, of Al, moved 0.54 Å)", "in the same DFT with CuAl₂ ending in Al₂, Al at 1.3 Å, Cu₂ at 2.1 Å, Al at 2.9 Å, which ranks 0.08 J/m² behind: contact potential +1.14 eV and work of separation 1.25 J/m², with a bare work function of 4.55 eV for CuAl₂ and Al–O nearest across (its joined cell's furthest atom, of Al, moved 0.88 Å)"], "bonding": "shortest distance across 1.81 Å (Al–O, the film's atom first); contacts within 1.17 times their covalent radii and 0.7 Å of both atoms' shortest: Al–O 1.7 per nm² at 1.81–1.82 Å, Al–Bi 3.4 per nm² at 2.72–2.81 Å, Cu–Bi 5.9 per nm² at 2.75–3.12 Å, Al–La 1.7 per nm² at 3.33–3.39 Å, Cu–La 5.9 per nm² at 3.45–3.93 Å", "structure": {"cell_A": [[-8.116, 0.0, 0.0], [0.0, -14.7, 0.0], [0.0, 0.0, 38.4]], "symbols": "O La La O Bi O La La O Bi O La La O Bi O La La O Bi O La La O Bi O La La O Bi O La La O Bi O La La O Bi O La La O Bi O La La O Bi O La La O Bi O La La O Bi Al Al Al Cu Cu Al Al Al Al Cu Cu Al Al Al Al Cu Cu Al Al Al Al Cu Cu Al Al Al Al Cu Cu Al Al Al Al Cu Cu Al Al Al Al Cu Cu Al Al Al Al Cu Cu Al Al Al Al Cu Cu Al Al Al Al Cu Cu Al Al Al Al Cu Cu Al Al Al Al Cu Cu Al Al Al Al Cu Cu Al Al Al Al Cu Cu Al Al Al Al Cu Cu Al Al Al Al Cu Cu Al Al Al Al Cu Cu Al Al Al Al Cu Cu Al", "substrate_atoms": 60, "positions_from_the_learned_potential_A": [[-4.06, -0.49, 7.5], [-4.06, -6.81, 7.92], [-4.06, -2.22, 9.18], [-6.09, -1.06, 9.46], [-6.09, -4.93, 10.03], [-4.06, -1.63, 11.4], [-6.09, -0.47, 11.83], [-4.01, -3.46, 13.02], [-6.04, -2.3, 13.31], [-5.82, -6.29, 14.46], [-3.91, -2.87, 15.35], [-6.02, -1.75, 15.63], [-3.93, -4.23, 17.3], [-6.03, -3.47, 17.13], [-6.16, -7.55, 17.98], [-0.0, -0.49, 7.5], [-0.0, -6.81, 7.92], [-0.0, -2.22, 9.18], [-2.03, -1.06, 9.46], [-2.03, -4.93, 10.03], [-0.0, -1.63, 11.4], [-2.03, -0.47, 11.83], [-8.06, -3.49, 12.93], [-1.98, -2.31, 13.29], [-2.09, -6.24, 14.42], [-8.03, -2.98, 15.21], [-1.86, -1.77, 15.62], [-7.87, -4.71, 16.82], [-1.63, -3.38, 17.53], [-2.34, -7.12, 17.62], [-2.03, -7.84, 7.5], [-2.03, -14.16, 7.92], [-2.03, -9.57, 9.18], [-4.06, -8.41, 9.46], [-4.06, -12.28, 10.03], [-2.03, -8.98, 11.4], [-4.06, -7.82, 11.83], [-2.07, -10.81, 13.0], [-4.11, -9.67, 13.29], [-4.01, -13.62, 14.52], [-2.15, -10.21, 15.31], [-4.21, -9.12, 15.61], [-2.16, -11.72, 17.14], [-4.36, -10.71, 17.53], [-3.79, -14.58, 17.63], [-6.09, -7.84, 7.5], [-6.09, -14.16, 7.92], [-6.09, -9.57, 9.18], [-0.0, -8.41, 9.46], [-0.0, -12.28, 10.03], [-6.09, -8.98, 11.4], [-0.0, -7.82, 11.83], [-6.14, -10.84, 12.95], [-0.04, -9.64, 13.31], [-0.15, -13.63, 14.39], [-6.17, -10.33, 15.24], [-0.08, -9.11, 15.64], [-6.33, -12.01, 16.91], [-0.1, -10.86, 17.11], [-8.1, -0.08, 17.89], [-1.64, -11.93, 30.9], [-0.36, -14.36, 30.9], [-7.09, -11.92, 29.68], [-3.03, -11.92, 28.75], [-1.0, -10.69, 28.73], [-1.0, -13.14, 28.03], [-7.7, -10.73, 26.63], [-6.47, -13.1, 26.63], [-1.0, -13.14, 25.31], [-0.98, -10.69, 24.54], [-3.02, -11.91, 24.54], [-7.06, -11.91, 23.62], [-1.59, -11.92, 22.47], [-0.38, -14.35, 22.42], [-6.83, -11.82, 20.85], [-7.04, -14.35, 20.39], [-4.94, -13.14, 20.02], [-0.95, -13.12, 19.95], [-1.64, -2.13, 30.9], [-0.36, -4.55, 30.9], [-7.09, -2.12, 29.68], [-3.03, -2.12, 28.75], [-1.0, -0.89, 28.73], [-1.0, -3.34, 28.03], [-7.7, -0.93, 26.63], [-6.47, -3.3, 26.63], [-1.0, -3.34, 25.31], [-0.99, -0.9, 24.53], [-3.03, -2.12, 24.52], [-7.08, -2.12, 23.72], [-1.65, -2.14, 22.4], [-0.43, -4.55, 22.41], [-7.21, -2.19, 21.01], [-7.22, -4.52, 20.27], [-5.11, -3.38, 20.32], [-1.17, -3.24, 19.3], [-5.7, -14.38, 30.9], [-4.42, -2.1, 30.9], [-3.03, -14.37, 29.68], [-7.09, -14.37, 28.75], [-5.06, -13.14, 28.73], [-5.06, -0.89, 28.03], [-3.64, -13.18, 26.63], [-2.42, -0.85, 26.63], [-5.06, -0.89, 25.31], [-5.06, -13.13, 24.51], [-7.08, -14.36, 24.5], [-3.03, -14.37, 23.76], [-5.64, -14.39, 22.38], [-4.46, -2.11, 22.42], [-3.07, -14.38, 21.08], [-3.1, -2.11, 20.31], [-1.04, -0.91, 20.3], [-5.2, -1.01, 19.7], [-1.64, -7.03, 30.9], [-0.36, -9.45, 30.9], [-7.09, -7.02, 29.68], [-3.03, -7.02, 28.75], [-1.0, -5.79, 28.73], [-1.0, -8.24, 28.03], [-7.7, -5.83, 26.63], [-6.47, -8.2, 26.63], [-1.0, -8.24, 25.31], [-1.02, -5.79, 24.53], [-3.03, -7.02, 24.5], [-7.1, -7.02, 23.77], [-1.6, -7.08, 22.39], [-0.3, -9.44, 22.35], [-7.18, -7.03, 21.1], [-6.95, -9.47, 20.12], [-4.98, -8.27, 20.35], [-0.9, -8.3, 19.61], [-5.7, -4.58, 30.9], [-4.42, -7.0, 30.9], [-3.03, -4.57, 29.68], [-7.09, -4.57, 28.75], [-5.06, -3.34, 28.73], [-5.06, -5.79, 28.03], [-3.64, -3.38, 26.63], [-2.42, -5.75, 26.63], [-5.06, -5.79, 25.31], [-5.06, -3.35, 24.54], [-7.1, -4.57, 24.52], [-3.03, -4.56, 23.7], [-5.77, -4.59, 22.42], [-4.45, -6.96, 22.43], [-2.97, -4.5, 21.0], [-3.0, -7.0, 20.36], [-1.03, -5.77, 20.12], [-5.13, -5.8, 19.98], [-5.7, -9.48, 30.9], [-4.42, -11.9, 30.9], [-3.03, -9.47, 29.68], [-7.09, -9.47, 28.75], [-5.06, -8.24, 28.73], [-5.06, -10.69, 28.03], [-3.64, -8.28, 26.63], [-2.42, -10.65, 26.63], [-5.06, -10.7, 25.31], [-5.05, -8.24, 24.53], [-7.07, -9.48, 24.49], [-3.02, -9.48, 23.74], [-5.64, -9.53, 22.4], [-4.38, -11.93, 22.38], [-2.94, -9.48, 21.05], [-2.95, -11.9, 20.39], [-0.9, -10.7, 20.27], [-4.71, -10.57, 19.3]], "relaxed_positions_A": [[-4.06, -0.49, 7.5], [-4.06, -6.81, 7.92], [-4.06, -2.22, 9.18], [-6.09, -1.06, 9.46], [-6.09, -4.93, 10.03], [-4.06, -1.63, 11.4], [-6.09, -0.47, 11.83], [-4.01, -3.5, 12.98], [-6.04, -2.32, 13.29], [-6.03, -6.27, 14.38], [-3.91, -2.88, 15.32], [-6.04, -1.76, 15.59], [-3.93, -4.28, 17.2], [-6.01, -3.47, 17.09], [-6.16, -7.63, 17.97], [-0.0, -0.49, 7.5], [-0.0, -6.81, 7.92], [-0.0, -2.22, 9.18], [-2.03, -1.06, 9.46], [-2.03, -4.93, 10.03], [-0.0, -1.63, 11.4], [-2.03, -0.47, 11.83], [-8.07, -3.53, 12.91], [-1.99, -2.31, 13.28], [-2.03, -6.21, 14.32], [-8.06, -2.98, 15.2], [-1.87, -1.75, 15.58], [-7.87, -4.71, 16.84], [-1.67, -3.36, 17.54], [-2.25, -7.09, 17.59], [-2.03, -7.84, 7.5], [-2.03, -14.16, 7.92], [-2.03, -9.57, 9.18], [-4.06, -8.41, 9.46], [-4.06, -12.28, 10.03], [-2.03, -8.98, 11.4], [-4.06, -7.82, 11.83], [-2.07, -10.84, 12.96], [-4.1, -9.68, 13.27], [-4.05, -13.6, 14.49], [-2.16, -10.22, 15.27], [-4.19, -9.08, 15.58], [-2.14, -11.75, 17.04], [-4.34, -10.68, 17.52], [-3.9, -14.51, 17.57], [-6.09, -7.84, 7.5], [-6.09, -14.16, 7.92], [-6.09, -9.57, 9.18], [-0.0, -8.41, 9.46], [-0.0, -12.28, 10.03], [-6.09, -8.98, 11.4], [-0.0, -7.82, 11.83], [-6.14, -10.87, 12.92], [-0.05, -9.67, 13.29], [-0.05, -13.59, 14.3], [-6.15, -10.32, 15.21], [-0.08, -9.08, 15.59], [-6.33, -11.98, 16.86], [-0.1, -10.82, 17.08], [-8.17, -0.03, 17.87], [-1.64, -11.93, 30.97], [-0.36, -14.35, 30.97], [-7.09, -11.91, 29.75], [-3.03, -11.91, 28.82], [-1.0, -10.69, 28.8], [-1.0, -13.14, 28.1], [-7.7, -10.72, 26.71], [-6.47, -13.1, 26.71], [-1.0, -13.14, 25.38], [-0.99, -10.68, 24.6], [-3.02, -11.91, 24.58], [-7.07, -11.91, 23.67], [-1.57, -11.92, 22.49], [-0.37, -14.34, 22.45], [-6.84, -11.84, 20.87], [-7.03, -14.37, 20.38], [-4.93, -13.15, 20.04], [-0.94, -13.11, 19.91], [-1.64, -2.13, 30.97], [-0.36, -4.55, 30.97], [-7.09, -2.11, 29.75], [-3.03, -2.11, 28.82], [-1.0, -0.89, 28.8], [-1.0, -3.34, 28.1], [-7.7, -0.92, 26.71], [-6.47, -3.3, 26.71], [-1.0, -3.34, 25.38], [-0.99, -0.89, 24.58], [-3.03, -2.12, 24.55], [-7.07, -2.11, 23.78], [-1.64, -2.14, 22.42], [-0.42, -4.54, 22.43], [-7.18, -2.18, 21.04], [-7.23, -4.5, 20.27], [-5.11, -3.4, 20.31], [-1.2, -3.25, 19.3], [-5.7, -14.38, 30.97], [-4.42, -2.1, 30.97], [-3.03, -14.36, 29.75], [-7.09, -14.36, 28.82], [-5.06, -13.14, 28.8], [-5.06, -0.89, 28.1], [-3.64, -13.17, 26.71], [-2.41, -0.85, 26.71], [-5.06, -0.89, 25.38], [-5.06, -13.12, 24.56], [-7.08, -14.36, 24.55], [-3.03, -14.36, 23.8], [-5.65, -14.38, 22.41], [-4.48, -2.12, 22.45], [-3.05, -14.38, 21.11], [-3.09, -2.12, 20.36], [-1.03, -0.92, 20.3], [-5.15, -1.01, 19.72], [-1.64, -7.03, 30.97], [-0.36, -9.45, 30.97], [-7.09, -7.01, 29.75], [-3.03, -7.01, 28.82], [-1.0, -5.79, 28.8], [-1.0, -8.24, 28.1], [-7.7, -5.82, 26.71], [-6.47, -8.2, 26.71], [-1.0, -8.24, 25.38], [-1.01, -5.78, 24.58], [-3.03, -7.02, 24.55], [-7.1, -7.01, 23.8], [-1.62, -7.04, 22.41], [-0.31, -9.43, 22.4], [-7.17, -7.01, 21.13], [-6.96, -9.48, 20.19], [-4.99, -8.27, 20.37], [-0.89, -8.31, 19.6], [-5.7, -4.58, 30.97], [-4.42, -7.0, 30.97], [-3.03, -4.56, 29.75], [-7.09, -4.56, 28.82], [-5.06, -3.34, 28.8], [-5.06, -5.79, 28.1], [-3.64, -3.37, 26.71], [-2.41, -5.75, 26.71], [-5.06, -5.79, 25.38], [-5.05, -3.35, 24.6], [-7.1, -4.56, 24.57], [-3.04, -4.57, 23.75], [-5.76, -4.59, 22.44], [-4.45, -6.96, 22.44], [-3.01, -4.54, 21.01], [-3.01, -7.02, 20.34], [-1.04, -5.77, 20.14], [-5.16, -5.82, 19.88], [-5.7, -9.48, 30.97], [-4.42, -11.9, 30.97], [-3.03, -9.46, 29.75], [-7.09, -9.46, 28.82], [-5.06, -8.24, 28.8], [-5.06, -10.69, 28.1], [-3.64, -8.27, 26.71], [-2.41, -10.65, 26.71], [-5.06, -10.69, 25.38], [-5.06, -8.24, 24.58], [-7.07, -9.48, 24.53], [-3.02, -9.47, 23.78], [-5.63, -9.52, 22.42], [-4.37, -11.92, 22.39], [-2.95, -9.48, 21.08], [-2.94, -11.9, 20.39], [-0.9, -10.69, 20.3], [-4.69, -10.55, 19.29]], "largest_force_eV_per_A": 0.054}, "run_times": ["structure search with the learned potential PET-MAD and D3 (168 atoms): 215 s on 16 vCPUs (AMD EPYC).", "r²SCAN+rVV10 relaxation of a slab in our DFT code, 7 runs (60 to 168 atoms): 84 to 1,128 s each on 16 vCPUs (AMD EPYC, Intel Xeon).", "r²SCAN+rVV10 single point of a slab in our DFT code, 7 runs (60 to 168 atoms): 71 to 509 s each on 16 vCPUs (Intel Xeon)."]}